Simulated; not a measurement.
{"formula": "Cu2BeSiS4", "space_group": "I-42m", "property": "band gap's change with temperature", "method": {"name": "the non-adiabatic theory of Allen, Heine and Cardona, with r²SCAN's electrons and harmonic phonons from displaced atoms in a supercell, and a learned potential's thermal expansion", "program": "VASP 6.6.1, with our DFT code for the Born charges, the electronic permittivity and the expansion's effect on the gap; UPET 0.3.1 for the learned potentials; phonopy 4.13.0 to test the phonons; and our own scripts for the force constants, the longest polar waves, Fröhlich's estimate and the expansion", "known_error": "In our tests on tetrahedral group IV, III–V and II–VI semiconductors, 12 slopes near 300 K were typically 12% off measurement, mostly too gentle, and 15 zero-point shifts 40% off (most against the values in Miglio et al., arXiv:2011.12765), mostly too large in size, but other crystals may err far more: in LiH the method missed nearly all of the gap's measured fall from 0 to 300 K."}, "notes": ["Each shift, and each change of the cell, is from the static crystal, whose atoms are at rest. A band edge's shift is positive upward in energy. The edges' wave vectors are the ground state's, and a real or warm crystal may order its valleys otherwise. Excitons, spin–orbit coupling and the phonons' anharmonicity are left out.", "The thermal expansion is by the quasi-harmonic approximation to first order, in the learned potential PET-OMAD, on a structure that the potential relaxed and DFT didn't. Its strains are put on the cell that is given, and DFT gives their effect on the gap.", "Such potentials' expansions are typically 10 to 20% off measurement, and sometimes far more, and they often err on which axis expands more.", "The phonons were calculated in one supercell, of 64 atoms and with one wave vector for its electrons, and interpolated to a mesh of 16×16×16, with a correction for longer polar waves.", "The interpolation has the atoms' dipoles but not their quadrupoles, which overstates the piezoelectric coupling to sound, and can steepen the gap's fall by a few hundredths of a meV/K.", "The real gap of some compounds of Cu widens with warming. If this is such a crystal, even the slope's sign may be wrong. After our tests, and with our DFT code, this method gave PbTe +0.03 meV/K in all and −0.08 at a fixed lattice, against a measured +0.3 to +0.5 (quoted in arXiv:1809.02643).", "Fröhlich's binding, αħω, is what the field of the polar phonons alone would give a carrier at its band edge, and is only for comparison. Its mass is the square of the mean of √m over directions and over the edge's bands, a polar phonon's energy from the edge.", "A band edge's k is in the reciprocal vectors of the cell that is given.", "The gap at 300 K is the ground state's gap plus the shift, so it has that gap's error.", "The remaining notes are on the crystal's structure and ground state.", "r²SCAN puts Cu's and Ag's filled d levels too high, so such a compound's gap is typically 0.6 to 1.1 eV too narrow, and can close."], "caution": "Some of these results are doubtful; see the notes after them.", "values": {"slope_at_300_K_meV_per_K": -0.13, "zero_point_shift_meV": -95, "shift_at_300_K_meV": -104, "change_from_0_to_300_K_meV": -9, "band_gap_at_300_K_in_r²SCAN_eV": 1.75, "by_vibrations_at_a_fixed_lattice": {"slope_at_300_K_meV_per_K": -0.16, "zero_point_shift_meV": -105, "shift_at_300_K_meV": -120}, "by_thermal_expansion": {"slope_at_300_K_meV_per_K": 0.04, "zero_point_shift_meV": 9, "shift_at_300_K_meV": 16}, "valence_edge_at_a_fixed_lattice": {"at": "Γ", "slope_at_300_K_meV_per_K": 0.0, "zero_point_shift_meV": 33, "shift_at_300_K_meV": 27}, "conduction_edge_at_a_fixed_lattice": {"at": "the zone-boundary point k = (0, 0, 1)", "slope_at_300_K_meV_per_K": -0.16, "zero_point_shift_meV": -72, "shift_at_300_K_meV": -93}, "frohlich_coupling": {"hole": 0.52, "electron": 0.41}, "frohlich_binding_meV": {"hole": 31, "electron": 25}, "frohlich_mass_m_e": {"hole": 0.86, "electron": 0.62}, "mean_electronic_permittivity": 6.6, "mean_static_permittivity": 8.6, "mean_polar_phonon_meV": 61, "mean_phonon_meV": 35, "rms_displacement_along_one_axis_pm": {"Be": {"0 K": 7.0, "300 K": 9.6}, "Si": {"0 K": 4.7, "300 K": 7.6}, "S": {"0 K": 4.8, "300 K": 8.1}, "Cu": {"0 K": 5.0, "300 K": 10.9}}, "volume_change_in_a_learned_potential_percent": {"0 K": 0.76, "300 K": 1.09}, "axes_change_at_300_K_in_a_learned_potential_percent": {"a": 0.34, "c": 0.4}}, "structure": {"cell": {"a": 5.005, "c": 10.596}, "sites": [["Cu", "4d", 0, 0.5, 0.25], ["Be", "2a", 0, 0, 0], ["Si", "2b", 0, 0, 0.5], ["S", "8i", 0.2493, 0.2493, 0.1158]], "relaxed_in": "r²SCAN", "starting_structure": "a calculated one, made by putting other elements into a structure from the Materials Project or the Crystallography Open Database and relaxing it with the learned potential PET-OMat"}, "ground_state": {"method": "r²SCAN", "program": "our DFT code", "energy_above_hull_meV_per_atom": 35, "band_gap_eV": 1.85, "magnetic_order": "none"}, "notes_on_the_results": {"notes": ["A second learned potential, PET-MAD, gives its own expansion, likewise of a structure that it relaxed, which moves the gap by +5 meV at 0 K and +7 meV at 300 K, with a slope of +0.015 meV/K.", "Halving that mesh moves the shifts at 0 and 300 K by 5 and 1 meV, and the slope by 0.02 meV/K.", "Another valley lies close to the conduction edge, and may shift differently.", "In VASP's runs for the vibrations, the gap between the wave vectors of the ground state's edges is 1.88 eV before any shift.", "The remaining notes are on the crystal's structure and ground state.", "The crystal lies 35 meV per atom above another structure of this formula, one from our own calculations in space group I-4."]}, "run_times": {"this_property": ["Our DFT code, r²SCAN single point, 8 runs (8 atoms): from 7 s (128 k-points) to 9 s (288 k-points) on 4 vCPUs (AMD EPYC), summing to 66 s.", "Our DFT code, r²SCAN DFPT permittivity and Born charges with their ground state (8 atoms, 128 k-points, further k-points of its own for the field's response): 28 s on 4 vCPUs (AMD EPYC).", "The learned potential PET-OMAD, relaxation, and quasi-harmonic phonons in supercells (8-atom unit cell): 2.1 min on 4 vCPUs (AMD EPYC).", "Our DFT code, r²SCAN single point with band energies, 7 runs (8 atoms, 75 k-points, bands at 21 k-points): 5 to 7 s each on 4 vCPUs (AMD EPYC), summing to 45 s.", "The learned potential PET-MAD, relaxation, and quasi-harmonic phonons in supercells (8-atom unit cell): 3.2 min on 4 vCPUs (AMD EPYC).", "Our DFT code, r²SCAN single point with band energies, 2 runs (8 atoms, 75 k-points, bands at 13 k-points): 6 to 7 s each on 4 vCPUs (AMD EPYC)."]}}